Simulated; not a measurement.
{"formula": "Nb3Rh", "space_group": "Pm-3n", "property": "core-level shift in X-ray photoemission", "of": {"line": "Rh 3d", "reference": "rhodium, in space group 225"}, "method": {"name": "r²SCAN without spin–orbit coupling, with a core electron lifted to the Fermi level on one atom in a supercell of 32 atoms, and the valence electrons relaxed (ΔSCF). Our own script subtracts the reference crystal's result", "program": "VASP 6.6.1", "known_error": "In our tests on 43 lines of metals it missed the measured shifts by 0.3 eV on average, and Pd's and Pt's in intermetallics were about 0.6 too high."}, "notes": ["A positive shift is a higher binding energy than the reference's. The initial-state part is from the level's depth in the ground state, and the screening part is positive where the hole is screened less well than in the reference. Satellites, vibrations and surfaces are left out.", "The level's depth is from the crystal's own cell, and the screening part from two runs of the supercell with the same settings, with the hole and without. There the hole's atom is a species of its own, and the others may have softer PAW files.", "The reference was calculated at its measured structure."], "values": {"binding_energy_from_the_fermi_level_eV": 307.55, "binding_energy_shift_eV": 0.35, "initial_state_part_eV": 0.16, "screening_part_eV": 0.19, "counted_from": "the Fermi level", "reference_counted_from": "the Fermi level"}, "structure": {"cell": {"a": 5.149}, "sites": [["Nb", "6c", 0.25, 0, 0.5], ["Rh", "2a", 0, 0, 0]], "relaxed_in": "r²SCAN", "starting_structure": "a measured one from the Crystallography Open Database"}, "ground_state": {"method": "r²SCAN", "program": "our DFT code", "energy_above_hull_meV_per_atom": 0, "magnetic_order": "none"}, "run_times": {"this_property": ["VASP, r²SCAN ground state with its core levels, 2 runs: 19 s (1 atom, 25×25×25 k-mesh) and 63 s (8 atoms, 686 k-points) on 16 vCPUs.", "VASP, r²SCAN ΔSCF core-level binding energy from a ground state and a core-hole run, 2 runs (4×4×4 k-mesh): 6.6 min (32 atoms) and 7.0 min (27 atoms) on 16 vCPUs (AMD EPYC).", "Together these used 4.0 vCPU-hours.", "Its runs, timed or not, include those on its reference."]}}